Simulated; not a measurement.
{"formula": "CuRh2S4", "space_group": "Fd-3m", "property": "sound speeds, the Debye temperature, and rough estimates of the thermal conductivity", "method": {"name": "Christoffel's equation for sound, starting from the crystal as relaxed in optB88-vdW", "program": "VASP 6.6.1", "run_in": "optB88-vdW", "by_quantity": ["Debye temperature, longitudinal speed of sound, transverse speed of sound: optB88-vdW, from the elastic constants"], "in_general": "The elastic constants, from strained cells in the ground state's own method, give the speeds and the Debye temperature. Cahill's model gives the conductivity of a glass, and Slack's formula a rough one for the crystal, with no scattering calculated and the anharmonicity guessed from Poisson's ratio. In our test on 51 measured crystals, with r²SCAN's elastic constants, Slack's was typically off by a factor of 2.6, either way. The ground state's own program gives the stresses. Our own scripts fit the elastic constants to them, and apply the published formulas."}, "structure": {"origin_choice": 2, "cell": {"a": 9.882}, "sites": [["Cu", "8a", 0.125, 0.125, 0.125], ["Rh", "16d", 0.5, 0.5, 0.5], ["S", "32e", 0.2591, 0.2591, 0.2591]], "relaxed_in": "optB88-vdW", "starting_structure": "a measured one from the Crystallography Open Database"}, "values": {"longitudinal_sound_speed_of_a_polycrystal_in_km/s": 5.32, "shear_sound_speed_of_a_polycrystal_in_km/s": 2.46, "Debye_mean_of_the_sound_speeds_in_km/s": 2.77, "highest_sound_speed_in_any_direction_in_km/s": 5.44, "lowest_sound_speed_in_any_direction_in_km/s": 2.35, "acoustic_impedance_of_a_polycrystal_in_MRayl": 29.1, "Debye_temperature_from_the_elastic_constants_in_K": 319, "least_lattice_thermal_conductivity_at_300_K_by_Cahill's_model_in_W/(m_K)": 0.77, "lattice_thermal_conductivity_at_300_K_by_Slack's_formula_in_W/(m_K)": null}, "notes_on_the_results": {"notes": ["Sound, from the elastic constants by VASP's optB88-vdW: in a polycrystal 5.32 km/s lengthwise and 2.46 in shear, from a bulk modulus of 111 GPa, a shear modulus of 33.2 GPa and a density of 5.47 g/cm³. Its acoustic impedance is 29.1 MRayl.", "The three waves' speeds in km/s are 5.44, 2.35 and 2.35 along a. Over all directions they range from 2.35 to 5.44.", "Debye temperature: 319 K, from a mean speed of 2.77 km/s, which is over the single crystal's directions and weights the slowest waves most.", "Cahill's model gives 0.77 W/(m K) at 300 K for the conductivity that its lattice would have as a glass, which is roughly the least that it could have.", "In optB88-vdW it is a metal, whose electrons carry and scatter heat, so Slack's estimate is left out."]}, "run_times": {"this_calculation": ["The learned potential PET-OMat, finite-difference Hessian to precondition DFT's relaxation, 2 runs (14 atoms): 10 to 11 s each on 4 vCPUs (Intel Xeon).", "VASP, optB88-vdW relaxation in a fixed cell for the elastic constants, 2 runs (14 atoms, 9×9×9 k-mesh): 18 min (3 steps) and 21 min (4 steps) on 16 vCPUs.", "Together these used 10 vCPU-hours."]}}